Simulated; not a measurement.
{"formula": "GeO2", "space_group": "P4_12_12", "property": "point defect", "of": {"defect": "interstitial O"}, "method": {"name": "r²SCAN supercell at one k-point, searched from several starting structures in PBEsol, corrected for its size, and set against HSE06's band edges", "program": "VASP 6.6.1, with our DFT code for the band edges and the permittivity, and pydefect 0.10.1 for the correction"}, "notes": ["Charges from +2 to −2 were calculated, in a supercell of 48 atoms whose images lie 10.0 Å apart. There, at one mean-value k-point, away from Γ, VASP relaxed 21 defect structures with PBEsol, and then, with r²SCAN, the best at each charge that the defect held. A relaxation stops, often at its first step in the second functional, once it is predicted to gain under 4 meV more in the first or 8 meV in the second, and that gain is counted. One that runs out of steps may have up to 50 meV left. The size correction (after Kumagai and Oba) uses a static permittivity of 4.7 to 5.7 by axis.", "The remaining notes are on the crystal's structure and ground state.", "The gap in r²SCAN is typically 20 to 30% too narrow, by our tests."], "caution": "Some of these results are doubtful; see the notes after them.", "structure": {"cell": {"a": 4.98, "c": 7.11}, "sites": [["Ge", "4a", 0.1742, 0.1742, 0], ["O", "8b", 0.1671, 0.7742, 0.4573]], "relaxed_in": "r²SCAN", "starting_structure": "a calculated one from the Materials Project"}, "values": {"host_band_gap_eV": 5.45, "stable_charges": [2, 1, 0, -1, -2], "transition_levels": [{"charges": "+2/+1", "above_valence_band_eV": 0.8, "below_conduction_band_eV": 4.65}, {"charges": "+1/0", "above_valence_band_eV": 1.61, "below_conduction_band_eV": 3.84}, {"charges": "0/-1", "above_valence_band_eV": 3.58, "below_conduction_band_eV": 1.87}, {"charges": "-1/-2", "above_valence_band_eV": 3.66, "below_conduction_band_eV": 1.79}], "formation_energy_with_fermi_level_at_valence_band_top_eV": {"+2": 0.55, "+1": 1.35, "0": 2.96, "-1": 6.54, "-2": 10.2}, "formation_energy_with_fermi_level_in_mid_gap_eV": 2.96, "growth_for_these_energies": {"favours_the_defect": "most", "chemical_potentials_from_elements_at_0_K_eV": {"O": -1.1}, "in_equilibrium_with": ["O₂ gas at 1000 K and 1 bar"]}, "opposite_growth": {"chemical_potentials_from_elements_at_0_K_eV": {"O": -2.62}, "in_equilibrium_with": ["elemental Ge"], "adds_to_formation_energy_eV": 1.52}, "unpaired_electrons": {"+2": 2, "+1": 1, "0": 0, "-1": 1, "-2": 0}, "capture_of_a_carrier": {"charge_before": -1, "captures": "hole", "zero_phonon_line_eV": 3.58, "relaxation_energy_eV": 2.71, "mean_phonon_energy_meV": null, "huang_rhys_factor": null, "classical_barrier_to_nonradiative_capture_eV": null, "emission_peak_if_radiative_eV": null, "emission_width_at_300_K_eV": null}}, "ground_state": {"method": "r²SCAN", "program": "our DFT code", "energy_above_hull_meV_per_atom": 72, "magnetic_order": "none"}, "notes_on_the_results": {"notes": ["Aligned by the mean electrostatic potential, HSE06's valence-band top lies 0.86 eV below r²SCAN's, and its conduction-band bottom 0.37 eV above r²SCAN's, whose gap is 4.21 eV with the supercell's settings. Unless it is said below, a deep level stays put while those edges move, so its depth changes by that edge's shift.", "At a charge of −2, it has 3 Ge at 1.85 to 1.98 Å, and 3 O atoms have moved 0.7 to 0.8 Å away from it. At a charge of −1, with one unpaired electron and 90% of the atoms' spin on two O, it has 3 Ge at 1.87 to 2.26 Å and 1 O at 2.16 Å, and 2 O atoms have moved 0.6 to 0.7 Å away from it. At a charge of 0, it has 1 O at 1.50 Å and 1 Ge at 1.79 Å. At a charge of +1, with one unpaired electron and 96% of the atoms' spin on two O, it has 1 O at 1.35 Å, and one Ge atom has moved 1.2 Å away from it. At a charge of +2, with two unpaired electrons and 89% of the atoms' spin on two O, it has 1 O at 1.24 Å, and one Ge atom has moved 1.2 Å away from it.", "From its element at 0 K, whatever else that would form, it costs 1.10 eV less.", "At a charge of −1 the defect can capture a hole from the valence-band top, which frees 3.58 eV. The atoms then rearrange, by 18.2 amu^½ Å in mass-weighted distance, and give 2.71 eV to phonons, so the emission peaks at 0.87 eV. Of that relaxation, 0.33 eV is the correction for the cell's size, mostly for the ions' polarisation beyond it. The motion and its forces are only those within the cell. An atom moves by 1.5 Å or more, so that distance is too long if a like site lies nearer. By the forces that set off that motion, the phonons' mean energy is 17 meV, and so the Huang–Rhys factor is 160. That makes the band 0.50 eV wide at half its height in the cold, and 0.90 eV at 300 K. The two states' parabolas cross 0.07 eV up, which is the classical barrier to capture without light. Any error in HSE06's gap passes into these energies. One pair of parabolas doesn't describe so long a move, so the phonons' energy, the Huang–Rhys factor and the barrier can't be trusted. By these energies so much of what the capture frees goes to phonons that it would hardly give light, so its peak and width are only for information. The hole is taken from its band's edge, though by this method it first traps itself in this crystal, by 0.70 eV, which would lower the zero-phonon line by as much. In our tests in GaN, this method's emission peaks were 0.15 to 0.9 eV too low.", "At a charge of +2 at least one starting structure didn't settle, or rearranged the whole cell, and is left out.", "O₂ is taken as no richer than at 1000 K and 1 bar, and all else is at 0 K. With the Fermi level less than 0.35 eV below the conduction-band bottom its energy is below zero, so it would form until it had pushed the Fermi level back.", "The size correction reaches 1.7 eV, so the energy at a charge of +2 is less sure. The level (+2/+1) lies inside r²SCAN's own valence band, and would leave the gap if it moved with that edge to HSE06's. By this method, the last hole at a charge of +2 is bound hardly more deeply, if at all, than one that traps itself in the perfect crystal, which gains 0.70 eV with its self-interaction avoided. So it may belong or pass to the host, and that charge may not be stable. The charge −1 is stable by only 0.04 eV, which is within this method's error, so it may not be stable at all. Each charge's spin was chosen at a k-point that splits degenerate levels, and in PBEsol unless another came close there, so a higher one may be the true one. Only the nearest neighbours are listed, so longer bonds may be left out. HSE06 often makes so wide a gap too narrow, by a few tenths of an eV or, in the widest, by over 2 eV, so levels may lie further from one edge or both than is given, and one just inside the true gap may be missed. The edges' error also passes into the formation energies of charged states, and of those with a shallow or localised carrier.", "The remaining notes are on the crystal's structure and ground state.", "The crystal lies 72 meV per atom above another structure of this formula, one from the Materials Project in space group P4_2/mnm."], "on_the_method": {"known_error": "This sort of defect wasn't checked systematically, but donors' levels deeper than 0.1 eV were 0.4 eV from measured ones on average, and anion vacancies' 0.6 eV; formation energies were 0.5 eV off for Schottky and Frenkel pairs, nearly all in halides, and a like calculation of neutral oxygen vacancies was 0.8 eV off."}}, "run_times": {"this_property": ["Our DFT code, r²SCAN single point (12 atoms, 64 k-points): 4 s on 4 vCPUs (AMD EPYC 9R45).", "Our DFT code, HSE06 single point (12 atoms, 32 k-points): 11 s on 16 vCPUs (AMD EPYC).", "Our DFT code, r²SCAN single point with band energies (12 atoms, 108 k-points, bands at 4 k-points): 6 s on 4 vCPUs (Intel Xeon 6975P-C).", "Our DFT code, r²SCAN DFPT Γ-point phonons, permittivity and Born charges with their ground state (12 atoms, 64 k-points, further k-points of its own for the field's response): 24 s on 16 vCPUs (AMD EPYC).", "pydefect, finite-size charge corrections, 20 runs: 2 to 3 s each on 4 vCPUs, summing to 47 s.", "Its runs, timed or not, include those on the perfect crystal, and any on an element, but not those behind its hull of competing phases."]}}